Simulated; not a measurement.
{"formula": "SnSbAs2", "space_group": "Cm", "property": "Mössbauer parameters", "of": {"nucleus": "119Sn"}, "method": {"name": "r²SCAN+rVV10", "program": "dft", "known_error": "In our tests its isomer shifts missed 27 measured ones by 0.12 mm/s on average, and its splittings were typically a quarter off, and too large for tin(II)."}, "notes": ["The parameters are for atoms at rest. Velocities are for the γ ray of 23.87 keV. The splitting has the sign of eQVzz, for the excited level's tabulated quadrupole moment Q of −132 mb (Stone, IAEA, INDC(NDS)-0833, 2021).", "The isomer shift is against CaSnO₃ or SnO₂, from the density at the nucleus by a straight line that is fitted to the measured shifts of 27 sites. How well it ranks similar crystals hasn't been tested.", "Spin–orbit coupling is left out, which can move the gradients at and beside Sn and Sb. In our tests it moved some heavy elements' by next to nothing, and Bi's in Bi₂Se₃ by over half."], "structure": {"cell": {"a": 7.363, "b": 4.029, "c": 7.185, "beta": 112.33}, "sites": [["Sn", "2a", 0, 0, 0], ["Sb", "2a", 0.4985, 0, 0.496], ["As", "2a", 0.2881, 0, 0.7287], ["As", "2a", 0.7768, 0, 0.2245]], "relaxed_in": "r²SCAN+rVV10", "starting_structure": "a calculated one from the Alexandria database"}, "values": {"sites": {"Sn": {"isomer_shift_mm_per_s": 2.52, "quadrupole_splitting_mm_per_s": 0.28, "Vzz_1e21_V_per_m2": -3.32, "asymmetry": 0.11, "Vzz_axis": "towards a neighbouring As"}}}, "ground_state": {"method": "r²SCAN+rVV10", "program": "dft", "energy_above_hull_meV_per_atom": 30, "magnetic_order": "none"}, "notes_on_the_results": {"notes": ["By Löwdin's projections, Sn's valence shell holds 1.57 s and 2.17 p electrons, of which the p orbital along the axis of Vzz holds 0.74 electrons, and the two across it 0.72 each on average. These counts move charge from anions to cations, so they compare only between sites with like neighbours, and to about 0.03 electron. In our tests an imbalance of under 0.2 electron followed the gradient poorly. In a few test crystals an s electron was worth about +3.6 mm/s of shift, and a p electron −0.4."]}, "run_times": {"this_property": ["r²SCAN+rVV10 single point with electric field gradients, 2 runs (4 atoms): 31 s (4,000 k-points) and 84 s (10,976 k-points) on 16 vCPUs (AMD EPYC).", "r²SCAN+rVV10 single point (4 atoms, 2,268 k-points): 31 s on 16 vCPUs (AMD EPYC).", "Together these used 39 vCPU-minutes."]}}